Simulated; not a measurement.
{"material": "amorphous P₁₃S₆₃Se₂₄", "nominal_atomic_percent": {"P": 13.0, "S": 63.0, "Se": 24.0}, "how_its_cells_were_made": "A learned potential (a NEP) cooled 6 melts of about 100 atoms (starting temperature 1200 K) at 0.7 K/ps, under 0.3 GPa, and another, PET-MAD, annealed them. VASP, in r²SCAN+rVV10 without spin, then relaxed each glass's atoms and volume at 0 K. The melts were cooled under a load, which was chosen to bring six trial glasses near their measured densities. So fast a quench leaves more disorder than a real glass has, and the composition may really crystallise or unmix.", "cells": 6, "density": {"method": "The volume that VASP's r²SCAN+rVV10 gave after the learned potential's quench.", "known_error": "It was about 4% under the measured density in 32 chalcogenide glasses and films.", "g_per_cm3": 2.57}, "thermal_conductivity": {"method": "Calculated by the harmonic theory of Allen and Feldman, in r²SCAN+rVV10 without spin, by our plane-wave PAW DFT code. That relaxed each cell's atoms again at its volume, to 0.003 eV/Å, and found its force constants by perturbation theory, at 300 eV and Γ. They were interpolated to 4×4×4 wavevectors, with the long-ranged forces of the Born charges. Those forces are left out in cells 1 and 3, where the filled and empty levels at that k-point, which may be a defect's, lie within 0.5 eV, and the levels there are smeared by 0.05 eV. A mode's diffusivity sums its couplings to the others by the heat flux, and we gave that sum's delta function a Gaussian's standard deviation of 0.56 to 0.62 meV, which is four spacings of the lower half of the modes. The modes have Bose–Einstein statistics, and the structure is frozen at every temperature. Anharmonicity, the long free paths of sound waves, any electrons' heat and a film's interfaces are left out.", "known_error": "It usually reads low, and it failed its check on changes. For about 35 chalcogenide glasses and films at room temperature, it gave a median of about 0.75 of the measured value, and 0.6 to 1.15 for eight in ten. Most bulk selenides read about 0.7, as did Ge₂Sb₂Te₅, the best-measured film, while one laboratory's films and two Te-rich glasses mostly read high. It followed the changes among bulk Ge–Ga–Se glasses, but among like tellurides it did worse than assuming none. Other temperatures are unchecked, and many such glasses soften or crystallise below 600 K.", "numerical_tests": "In tests on about ten chalcogenide cells, another k-point moved the value at 300 K by up to 4%, and the recommended 500 eV by about 1% at most. Leaving out the Born charges' forces lowered it by 2 to 6%. VASP's force constants, with our own sum, gave 7% more in one cell. Twice the atoms moved GeSe₂'s by −1 ± 3%.", "cautions": ["Some of these results are doubtful; see the notes after them."], "at_300_k_w_per_m_k": 0.139, "its_standard_error_over_the_cells": 0.003, "by_cell_at_300_k_w_per_m_k": {"1": 0.139, "2": 0.132, "3": 0.15, "4": 0.138, "5": 0.131, "6": 0.142}, "thermal_diffusivity_at_300_k_mm2_per_s": 0.106, "by_temperature_w_per_m_k": {"100 K": 0.124, "150 K": 0.132, "200 K": 0.136, "250 K": 0.138, "300 K": 0.139, "400 K": 0.14, "500 K": 0.141, "600 K": 0.141}, "notes_on_the_results": {"cautions": ["In cells 1, 2 and 6, some interpolated modes away from Γ are imaginary, and are left out."]}}, "minimum_thermal_conductivity": {"method": "Cahill and Pohl's formula, for comparison, with the speeds of sound from Voigt's averages of VASP's r²SCAN+rVV10 elastic constants. For those a learned potential proposed how the ions follow a strain.", "known_error": "It reads high. For about 35 chalcogenides, the value at 300 K was a median 1.3 times the measured one, and 1.1 to 2.1 for eight in ten. Such cells' Young's moduli average about 14% under the measured ones, so the speeds are probably a little low.", "longitudinal_and_transverse_speeds_km_per_s": [2.36, 1.24], "at_300_k_w_per_m_k": 0.29, "at_high_temperature_w_per_m_k": 0.29}, "thermodynamics": {"method": "Our harmonic sums over the same r²SCAN+rVV10 modes of our DFT code, at constant volume.", "known_error": "They weren't checked against measurements. They leave out anharmonicity, expansion, the glass transition and the configurational entropy.", "heat_capacity_j_per_g_k": {"100 K": 0.311, "150 K": 0.394, "200 K": 0.448, "250 K": 0.483, "300 K": 0.506, "400 K": 0.534, "500 K": 0.548, "600 K": 0.556}, "vibrational_entropy_at_300_k_j_per_k_and_mole_of_atoms": 33.9, "zero_point_energy_mev_per_atom": 41.8}, "vibrations": {"method": "Our sums over the same harmonic r²SCAN+rVV10 modes and Allen–Feldman diffusivities of our DFT code, with the cells pooled. A participation ratio is 1 where all atoms share a mode's energy equally.", "known_error": "They weren't checked against measurements. In four cells of various glasses, VASP's wavenumbers agreed within about 5 cm⁻¹ (root mean square). So small a cell describes the lowest band poorly, and overstates a localised mode's participation ratio.", "columns": ["per cent of the modes", "their mean diffusivity in mm²/s", "per cent of the conductivity at 300 K", "their mean participation ratio at Γ", "per cent of the infrared intensity at Γ, by the Born charges of cells 2, 4, 5 and 6"], "by_wavenumber_per_cm": {"0 to 50": [14.2, 0.326, 49.5, 0.38, 0.4], "50 to 100": [16.8, 0.163, 29.0, 0.38, 1.7], "100 to 150": [12.4, 0.085, 10.9, 0.29, 2.3], "150 to 200": [10.8, 0.054, 5.8, 0.23, 2.6], "200 to 250": [8.9, 0.022, 1.9, 0.14, 3.6], "250 to 300": [4.7, 0.011, 0.5, 0.09, 2.1], "300 to 350": [5.7, 0.008, 0.4, 0.06, 7.1], "350 to 400": [8.4, 0.012, 0.8, 0.06, 15.9], "400 to 450": [6.0, 0.013, 0.6, 0.07, 16.2], "450 to 500": [6.6, 0.008, 0.4, 0.07, 11.6], "500 to 550": [2.3, 0.002, 0.0, 0.04, 5.4], "550 to 600": [0.4, 0.001, 0.0, 0.03, 1.1], "600 to 650": [0.1, 0.02, 0.0, 0.02, 1.8], "650 to 700": [2.0, 0.007, 0.1, 0.03, 19.6], "700 to 750": [0.8, 0.011, 0.0, 0.03, 8.3], "750 to 800": [0.1, 0.0, 0.0, 0.03, 0.2]}}, "dielectric_response": {"method": "Perturbation theory in r²SCAN+rVV10 by our DFT code, on one shifted k-point, with the ions' part from the harmonic modes at Γ. One soft mode can dominate that part in a cell, so these are medians over cells 2, 4, 5 and 6.", "known_error": "These weren't checked against measurements, and defect levels in a quenched cell's gap can inflate them. In 99 chalcogenide cells the electronic constant was a median 6% above that of a method in VASP, and the static one 9%.", "electronic_dielectric_constant": 5.13, "static_dielectric_constant": 6.19, "mean_born_charges_e": {"P": 2.09, "S": -0.43, "Se": 0.04}}, "run_times": ["r²SCAN+rVV10 relaxation, perturbation theory and Allen–Feldman sums in our DFT code, 2 runs (102 to 105 atoms): 578 to 633 s each on 16 vCPUs (AMD EPYC).", "r²SCAN+rVV10 relaxation, perturbation theory with a field and Allen–Feldman sums in our DFT code, 4 runs (98 to 102 atoms): 563 to 692 s each on 16 vCPUs (AMD EPYC)."]}